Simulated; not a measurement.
{"formula": "Nb2Ni2Pd", "space_group": "P4/mbm", "property": "optical response and colour of a metal", "method": {"name": "r²SCAN", "program": "dft", "known_error": "In our tests on 21 metals, its reflectance near 633 nm missed the measured one by 4 percentage points in the median, but by 19 to 28 in copper, TiN and AuAl₂, and in an earlier test by 38 in VN."}, "notes": ["The spectrum is that of independent particles, without local fields or spin–orbit coupling. The free electrons' damping isn't calculated, but taken as 0.1 eV. The transitions between bands are smeared by 0.1 eV, and their lifetimes, which would smooth peaks and dips, are left out.", "A reflectance is a flat surface's at normal incidence, and the colour is that of its mirror reflection in daylight. They and ε are means over polarisations. The film is free-standing and has that mean ε, and the sunlight is AM1.5G. The sphere is far smaller than the wavelength, and a value for a range is a mean over photon energy. The dip is the lowest clear local minimum from 390 to 750 nm, and its place is only rough.", "The lowest plasmon is taken as the first energy at which ε₁ rises through zero with an ε₂ under 2, or under 5 if that zero is sharp. The strongest peak of energy loss can lie far higher. Over 8 eV ε₁ often grazes zero, so the plasmon can be many eV wide, and another zero could have counted. Its energy hasn't been tested against measurement."], "values": {"unscreened_plasma_energy_of_free_electrons_eV": 3.56, "least_unscreened_plasma_energy_over_polarisations_eV": 3.06, "polarisation_of_plasmon_and_onset": "along c", "lowest_plasmon_eV": 15.48, "interband_onset_eV": null, "reflectance_percent": {"450 nm": 60, "550 nm": 55, "633 nm": 50, "650 nm": 51}, "permittivity_at_633_nm": {"ε1": 11, "ε2": 22}, "dip_in_reflectance": {"wavelength_nm": 620, "reflectance_percent": 50}, "interband_ε2": {"0.5 eV": 64, "0.75 eV": 41, "1 eV": 29, "1.25 eV": 32, "1.5 eV": 30, "2 eV": 22, "3 eV": 27, "5 eV": 11}, "colour_CIELAB": {"L*": 79, "a*": -3, "b*": -5, "C*": 5}, "sunlight_absorbed_by_an_opaque_piece_percent": 42, "daylight_through_a_10_nm_film_percent": 15, "width_of_hyperbolic_range_eV": 0.0, "absorption_of_a_small_sphere_in_water_um2_per_um3": {"400 to 700 nm": 8.1, "700 to 1350 nm": 4.3}, "mean_interband_ε2_from_800_to_2500_nm": 37}, "structure": {"cell": {"a": 6.693, "c": 3.216}, "sites": [["Nb", "4g", 0.1743, 0.6743, 0], ["Ni", "4h", 0.3736, 0.8736, 0.5], ["Pd", "2b", 0, 0, 0.5]], "relaxed_in": "r²SCAN", "starting_structure": "a calculated one from the Alexandria database"}, "ground_state": {"method": "r²SCAN", "program": "dft", "energy_above_hull_meV_per_atom": 67, "magnetic_order": "none"}, "notes_on_the_results": {"notes": ["The free electrons' plasma energy is 3.56 eV (3.1 across c and 4.4 along c). The plasmon is given for light polarised along c, where the crystal conducts best. That polarisation's ε₁ first rises through zero at 1.01 eV, but with an ε₂ of 28 that is too damped to count as a plasmon. The lowest zero that is sharp, or has little loss, is the plasmon at 15.48 eV.", "Up to 8 eV, the mean ε₂ of the transitions between bands has a local peak of 32 at 2.4 eV. For light polarised along c, the ε₂ of the transitions between bands is already over 1 at 0.3 eV, the lowest energy that is looked at, so no onset is given. A clear window, in which it stays under 1 just above the plasmon, is looked for only where the plasmon lies under 5 eV.", "At 633 nm, depending on the polarisation, it reflects 52% across c and 47% along c, a contrast of 5 points.", "The absorption of a small sphere of it in water has no strong, clear peak between 0.5 and 5 eV, but rises to 46 μm² per μm³ by 5 eV. The sphere's plasmon needs ε₁ near −3.5 and a small ε₂.", "From 2.64 eV to 2.91 eV, ε₁ is negative for one polarisation and positive for another, and that is the widest of several such stretches. But to count as hyperbolic it has to be larger in size than ε₂ in both, and no such range is 0.05 eV wide. Within that stretch it comes nearest at 2.84 eV, where ε is −2.0 + 27i across c and 3.3 + 38i along c."]}, "run_times": {"this_property": ["r²SCAN single point with independent-particle optics (10 atoms, 400 k-points, 200-point k-mesh for the optics, 178 bands, k·p interpolation between the k-points): 58 s on 4 vCPUs (AMD EPYC)."]}}